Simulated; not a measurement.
{"formula": "BaMn(CO3)F2", "space_group": "P6_3/m", "property": "Bader charges", "method": {"name": "r²SCAN+U (U = 1.7 eV on Mn), with Bader's analysis of the density", "program": "our DFT code", "known_error": "In our tests on over 100 crystals, our DFT code's and VASP's mean charges of an element differed by 0.01 e in the median, and by about 0.3 e at most, in perchlorates, where our DFT code's match a calculation with all the electrons."}, "notes": ["A Bader charge is not an oxidation state: in a salt it's usually smaller, and in an alloy it also counts how the atoms share the space.", "Our own script averages the atoms' charges, and gives any maximum of the density on a bond between two like atoms of a non-metal or metalloid to those atoms.", "The remaining notes are on the crystal's structure and ground state.", "In our tests on oxides of divalent Mn or Ni, the gap in r²SCAN with a U was mostly too narrow, by up to 1.8 eV.", "r²SCAN+U can choose the wrong magnetic order, or give one to a crystal that really has none."], "structure": {"cell": {"a": 4.916, "c": 9.855}, "sites": [["Ba", "2b", 0, 0, 0], ["Mn", "2c", "1/3", "2/3", 0.25], ["C", "2d", "2/3", "1/3", 0.25], ["O", "6h", 0.373, 0.1278, 0.25], ["F", "4f", "1/3", "2/3", 0.042]], "relaxed_in": "r²SCAN+U (U = 1.7 eV on Mn)", "starting_structure": "a measured one from the Crystallography Open Database"}, "values": {"mean_charges_e": {"Ba": 1.73, "Mn": 1.58, "C": 2.38, "O": -1.34, "F": -0.84}, "mean_basin_volumes_Å3": {"Ba": 23.0, "Mn": 10.1, "C": 2.8, "O": 12.9, "F": 14.2}}, "ground_state": {"method": "r²SCAN+U", "program": "our DFT code", "energy_above_hull_meV_per_atom": 7, "magnetic_order": "antiferromagnetic"}, "run_times": {"this_property": ["Our DFT code, r²SCAN+U single point with Bader charges (32 atoms, 128 k-points, spin-polarised): 38 s on 16 vCPUs (AMD EPYC)."]}}